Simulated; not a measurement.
{"formula": "La3Ag4Si4", "space_group": "Immm", "property": "electric field gradients and quadrupole couplings", "method": {"name": "r²SCAN", "program": "dft", "known_error": "In our tests on 74 crystals, 83 quadrupole couplings of various elements lay typically 10% from the measured ones, and within 25% four times in five, though small ones can be far off."}, "notes": ["The gradients are for atoms at rest. Vzz is the tensor's principal value of largest size. A coupling is the size of eQVzz/h, for the isotope's tabulated quadrupole moment Q (Stone, IAEA, INDC(NDS)-0833, 2021). A site's number counts its element's sites in the structure's order."], "caution": "Some of these results are doubtful; see the notes after them.", "values": {"sites": {"La1": {"Vzz_1e21_V_per_m2": 3.55, "asymmetry": 0.76, "Vzz_axis": "along c", "isotope": "139La", "quadrupole_coupling_size_MHz": 17.7, "highest_NQR_line_MHz": 3.55}, "La2": {"Vzz_1e21_V_per_m2": 3.44, "asymmetry": 0.67, "Vzz_axis": "along c", "isotope": "139La", "quadrupole_coupling_size_MHz": 17.1, "highest_NQR_line_MHz": 3.5}, "Ag1": {"Vzz_1e21_V_per_m2": -2.86, "asymmetry": 0.06}, "Ag2": {"Vzz_1e21_V_per_m2": 14.5, "asymmetry": 0.11}, "Si1": {"Vzz_1e21_V_per_m2": 1.51, "asymmetry": 0.0}, "Si2": {"Vzz_1e21_V_per_m2": -0.84, "asymmetry": 0.87}}}, "structure": {"cell": {"a": 4.323, "b": 4.347, "c": 25.728}, "sites": [["La", "2a", 0, 0, 0], ["La", "4j", 0.5, 0, 0.3507], ["Ag", "4i", 0, 0, 0.2501], ["Ag", "4j", 0.5, 0, 0.0948], ["Si", "4i", 0, 0, 0.4537], ["Si", "4j", 0.5, 0, 0.1916]], "relaxed_in": "r²SCAN", "starting_structure": "a calculated one, made by putting other elements into a structure from the Materials Project or the Crystallography Open Database and relaxing it with the learned potential PET-OMat"}, "ground_state": {"method": "r²SCAN", "program": "dft", "energy_above_hull_meV_per_atom": 29, "magnetic_order": "none"}, "notes_on_the_results": {"notes": ["At Ag1, Ag2, Si1 and Si2, a coarser mesh of k-points may change the gradient by up to a quarter, or by 0.04 × 10²¹ V/m² where it is small.", "Where the asymmetry is near 1, Vzz's sign and axis say little."]}, "run_times": {"this_property": ["r²SCAN single point with electric field gradients (11 atoms, 768 k-points): 18 s on 16 vCPUs (AMD EPYC).", "r²SCAN single point with electric field gradients (11 atoms, 400 k-points): 29 s on 4 vCPUs (AMD EPYC).", "Together these used 6.7 vCPU-minutes."]}}